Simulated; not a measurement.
{"formula": "Ba19In9N9", "space_group": "C2/m", "property": "surface energy and work function", "of": {"face": "(1 0 0)", "terminations": ["2 Ba, with N at 0.47 Å beneath it as cut", "Ba, with In at 0.25 Å beneath it as cut"]}, "method": {"name": "r²SCAN+rVV10 on a slab", "program": "dft", "known_error": "In our r²SCAN tests, work functions were 0.2 eV too low on average and up to 0.7 (37 faces of 16 crystals), and five elements' mean surface energies within 21% of measurement; compounds' are untested."}, "notes": ["The surface stress is rough: in our test on one face of a metal, it went from 0.8 to 1.9 N/m with the mesh and the thickness.", "The cut breaks 7.5 Ba–In (3.65 to 3.99 Å) and 6.3 Ba–N (2.70 to 2.74 Å) bonds per nm², for the two new faces together.", "The slab's two sides differ, so its energy and stress are their means, and any pair of numbers is in the order of the terminations.", "The slab is bare and stoichiometric. A learned potential (PET-OMat) chose its cut and starting positions, from which r²SCAN+rVV10 relaxed it, with its middle held. A reconstruction may have been missed, and no other thickness was tried."], "caution": "The crystal's structure or ground state is in some doubt; see the notes after the results.", "structure": {"cell": {"a": 57.218, "b": 7.945, "c": 10.031, "beta": 97.13}, "sites": [["Ba", "4g", 0, 0.2301, 0], ["Ba", "4i", 0.0245, 0, 0.3697], ["Ba", "4i", 0.0595, 0, 0.8624], ["Ba", "4i", 0.1151, 0, 0.3198], ["Ba", "4i", 0.1419, 0, 0.6861], ["Ba", "4i", 0.1724, 0, 0.198], ["Ba", "4i", 0.212, 0, 0.6329], ["Ba", "4i", 0.2484, 0, -0.0002], ["Ba", "4i", 0.2865, 0, 0.3559], ["Ba", "8j", 0.0641, 0.2264, 0.1814], ["Ba", "8j", 0.082, 0.2417, 0.5723], ["Ba", "8j", 0.1184, 0.2251, 0.9542], ["Ba", "8j", 0.1909, 0.2386, 0.938], ["Ba", "8j", 0.232, 0.246, 0.32], ["In", "4i", 0.3332, 0, 0.7881], ["In", "4i", 0.3617, 0, 0.3568], ["In", "4i", 0.3815, 0, 0.6734], ["In", "4i", 0.4448, 0, 0.1418], ["In", "4i", 0.4766, 0, 0.6056], ["In", "8j", 0.0227, 0.3112, 0.66], ["In", "8j", 0.1627, 0.3008, 0.4559], ["N", "4i", 0.0294, 0, 0.104], ["N", "4i", 0.0724, 0, 0.3897], ["N", "4i", 0.0932, 0, 0.0813], ["N", "4i", 0.0983, 0, 0.7339], ["N", "4i", 0.1538, 0, 0.939], ["N", "4i", 0.2104, 0, 0.1083], ["N", "4i", 0.2465, 0, 0.4856], ["N", "8j", 0.2275, 0.245, 0.8045]], "relaxed_in": "r²SCAN+rVV10", "starting_structure": "a measured one from the Crystallography Open Database", "slab": {"atoms": 74, "thickness_A": 28.4, "surface_cell": {"a": 7.94, "b": 10.03, "gamma": 90.0}}}, "values": {"mean_surface_energy_J_per_m2": 0.62, "work_function_eV": [2.28, 2.28], "mean_tensile_surface_stress_averaged_over_directions_N_per_m": 0.4, "outer_atoms_move_out_from_slab_middle_A": [{"Ba": -0.27}, {"Ba": -0.4}]}, "ground_state": {"method": "r²SCAN+rVV10", "program": "dft", "energy_above_hull_meV_per_atom": 8, "magnetic_order": "none"}, "notes_on_the_results": {"notes": ["Relaxing forms new Ba–N bonds of 2.41 Å in place of severed ones.", "Another cut of this face gives 0.57 J/m², as the mean of its two sides.", "Another cut of this face gives 0.59 J/m².", "The remaining notes are on the crystal's structure and ground state.", "Learned potentials relaxed some other structures of this formula and put them higher, and DFT didn't calculate them, so one may still be lower."]}, "run_times": {"this_property": ["The learned potential PET-OMat, first guess at the structure, which DFT may not use (74 atoms): 12 s on 4 vCPUs (AMD EPYC).", "The learned potential PET-OMat, screening and relaxations of candidate slabs, 5 runs: from 10 s (at most 112 atoms) to 13 min (at most 200 atoms, 11 faces) on 16 vCPUs (AMD EPYC), summing to 28 min.", "r²SCAN+rVV10 relaxation in a fixed cell, 5 runs (cell with vacuum): from 5.2 min (148 atoms, 6 k-points, 8 steps) to 24 min (148 atoms, 10 k-points, 9 steps) on 16 vCPUs, summing to 50 min.", "r²SCAN+rVV10 relaxation in a fixed cell (148 atoms, 10 k-points, cell with vacuum, 16 steps): 32 min on 32 vCPUs (Intel Xeon).", "r²SCAN+rVV10 single point, 6 runs: from 2.1 min (74 atoms, 42 k-points, cell with vacuum) to 11 min (148 atoms, 14 k-points, cell with vacuum) on 16 vCPUs, summing to 46 min.", "r²SCAN+rVV10 single point, 2 runs (74 atoms): 11 s (110 k-points) and 11 s (126 k-points) on one H100 GPU.", "r²SCAN+rVV10 single point (148 atoms, 14 k-points, cell with vacuum): 8.6 min on 32 vCPUs (Intel Xeon).", "Together these used 55 vCPU-hours and 22 s of an H100.", "These runs were for 6 cuts of its faces together."]}}